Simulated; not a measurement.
{"what": "The least recoil energy that knocks O off a surface, as in sputtering and in the ion step of plasma atomic layer etching", "surface": "a rearranged form of bare monoclinic HfO₂(001)", "kick": "It's given to the O atom, 25° from the outward normal, towards one azimuth that was drawn at random from those with no atom straight ahead.", "series": "Other records change the material, its ending, the modifier, its coverage, the kicked atoms or the angle.", "method": "Born–Oppenheimer molecular dynamics in plane-wave PAW DFT, with r²SCAN in VASP, a cutoff of 400 eV and no dipole correction. It has Γ alone, Gaussian smearing of 0.08 eV, whose free energy it follows, and the PAW files Hf_pv and O.", "search": "The kicked atoms are given one common velocity, and the rest start still, at 0 K. Velocity Verlet moves them on VASP's forces, with no thermostat and a time step that keeps each move under about 0.1 Å. As bonds stretch, the electrons are solved again from spin-polarised starts, and a lower state is taken. A trial near the threshold then goes back to about where that state became the lower. The energy that it still gains is added to the outward motion of the kicked atoms and their ligands. A trial ends once the leading atom has turned back, or has come clear, with whatever it carries, by 2.5 Å more than the covalent radii's sum and at least 4 Å, or by 0.8 Å less once it's over the whole slab and pulled by under 0.2 eV/Å. One that does neither in 1.6 ps or 700 steps, or that nears the slab's next image, counts as not leaving. One that is clear counts as leaving if it has energy to spare. That is its kinetic energy along the normal, less the binding that remains and the numerical drift of the total energy, of which a hot molecule, or one with atoms that weren't kicked, is charged only its rise's share. The binding comes from the slab and the fragment calculated apart, each neutral and as it stands. Kicks are tried until one that takes it off and one that doesn't lie within 6%. That assumes that a stronger kick never does less, which can fail where the atom runs into others or can take them with it. Where that seemed likely, a weaker kick was tried too.", "limits": "This is one site and one direction, and counts only the first flight. What leaves is taken to be neutral, and the electrons stay in their lowest state that was found. Their total spin is free to change, which a real flight may be too quick for, and would then cost more. There are no vibrations, which would spread the threshold, and no spin–orbit coupling, which would lower it for a heavy open-shell atom. It isn't the ion energy at which sputtering begins, since an ion passes on only part of its energy, and that has to be turned outwards.", "check_against_measurements": "Three thresholds in r²SCAN were checked against electron-beam damage. A threshold's largest part is the energy to free an atom, which was checked by 24 elements' cohesive energies, without zero-point or spin–orbit terms. In r²SCAN those are a mean of 0.36 eV (6%) off, and the differences between elements 0.51 eV (25%), of which 94% have the right sign. The three thresholds meet the marks that were set beforehand, and those differences miss theirs, of 20%. Neither check has a surface of this sort, so it's unchecked.", "slab": "Hf₃₂O₆₄, over 106 Å². The slab was cut from the bulk crystal, with 4 trilayers, of which the lowest is held. Its back is bare and relaxed. All that, and any count in its name, describes the surface as it was first made. A further search with nothing added, on learned potentials and then in DFT, found a rearranged form, which is the start here. Its energy against the first, in eV a cell, is -0.35 in r²SCAN+rVV10, -0.07 in RPBE and -0.15 in rev-vdW-DF2. Back bonds broken: 2 Hf–O. New ones: 2 Hf–O. A real surface needn't have this form. Its lattice is r²SCAN+rVV10's, from our DFT code. Its free atoms were relaxed in r²SCAN in VASP, to a largest force of 0.04 eV/Å.", "threshold_in_r²SCAN": {"eV": 10.5, "between_eV": [10.27, 10.83], "found": "where the spare energy vanishes, by interpolation", "the_O_leaves_just_above_it_as": "O", "ratio_to_the_frozen_removal_energy": 1.09}, "the_kicked_atoms": {"about": "In r²SCAN, before the kick. Bonds are judged by distance, up to 1.25 times the covalent radii's sum, but none is counted between a compound's cations, and only one for an H on a non-metal. Bader's charges scatter by about 0.1 e between like atoms.", "kicked_mass_Da": 16.0, "depth_of_the_O_under_the_highest_atom_Å": 0.0, "bonds_to_the_rest_Å": {"O–Hf": [1.92, 1.96]}, "Bader_charges_e": {"the_kicked_O": -1.2, "mean_of_the_atoms_that_hold_it": {"Hf": 2.55}}, "the_slab's_gap_on_these_k_points_eV": 4.29}, "frozen_removal_energy": {"about": "The energy to take the kicked atoms far away with every atom frozen, theirs and the slab's, as single points on the r²SCAN structure. The slab and the free atoms are each neutral, and each the lowest that a few starting spins led to. The other methods start from r²SCAN's electronic states, and only rVV10 has long-range dispersion. Nothing relaxes, so it's more than a desorption energy.", "eV": {"r²SCAN": 9.71, "r²SCAN+rVV10": 9.76, "PBEsol": 10.01, "RPBE": 9.1, "HSE06": 9.38}, "the_methods": "agree that it costs energy", "spread_eV": 0.91, "spread_%_of_r²SCAN's": 9.4, "moments_in_r²SCAN_μB": {"free O": 2, "the slab that is left": 0.0}}, "trials_in_r²SCAN": [{"kick_eV": 10.27, "outcome": "O comes clear, but would fall back", "after_fs": 93, "steps_calculated": 49, "highest_rise_Å": 3.07, "kinetic_energy_along_the_normal_eV": 0.1, "binding_that_remains_eV": 0.22, "spare_eV": -0.21, "gained_by_changes_of_spin_state_eV": 0.04, "drift_of_the_total_energy_%_of_the_kick": 0.8}, {"kick_eV": 10.83, "outcome": "O leaves", "after_fs": 69, "steps_calculated": 45, "highest_rise_Å": 3.17, "kinetic_energy_along_the_normal_eV": 0.52, "binding_that_remains_eV": 0.22, "spare_eV": 0.22, "gained_by_changes_of_spin_state_eV": 0.05, "drift_of_the_total_energy_%_of_the_kick": 0.7}, {"kick_eV": 11.58, "outcome": "O leaves", "after_fs": 57, "steps_calculated": 44, "highest_rise_Å": 3.22, "kinetic_energy_along_the_normal_eV": 1.11, "binding_that_remains_eV": 0.21, "spare_eV": 0.82, "gained_by_changes_of_spin_state_eV": 0.07, "drift_of_the_total_energy_%_of_the_kick": 0.7}, {"kick_eV": 15.33, "outcome": "O leaves", "after_fs": 40, "steps_calculated": 44, "highest_rise_Å": 3.46, "kinetic_energy_along_the_normal_eV": 4.14, "binding_that_remains_eV": 0.23, "spare_eV": 3.85, "gained_by_changes_of_spin_state_eV": 0.11, "drift_of_the_total_energy_%_of_the_kick": 0.5}], "the_slowest_flight_that_left": {"about": "In r²SCAN, after the kick of 10.83 eV. The rise, the kinetic energy and the pull are along the normal, for the centre of mass of the kicked atoms with any ligands that hung on them, less any that have broken away. Their moment is that within the PAW spheres, which hold only part of it.", "columns": ["fs", "rise_Å", "kinetic_energy_eV", "the_cell's_potential_energy_eV", "pull_back_eV_per_Å", "moment_μB"], "rows": [[5.72, 0.57, 6.86, 2.4, 5.82, 0.0], [11.59, 1.04, 4.03, 5.57, 5.78, 0.0], [20.64, 1.57, 2.14, 7.68, 2.15, 0.95], [31.98, 2.07, 1.25, 8.69, 1.38, 1.12], [45.75, 2.54, 0.77, 9.27, 0.67, 1.29], [64.02, 3.04, 0.55, 9.62, 0.26, 1.39]], "hardest_pull_eV_per_Å": 6.14, "at_a_rise_of_Å": 0.8, "as_O_comes_clear": {"angle_from_the_normal_deg": 47, "kinetic_energy_of_its_sideways_motion_eV": 0.59, "kinetic_energy_of_the_slab_eV": 0.12, "largest_move_of_an_atom_of_the_slab_Å": 0.19}}, "least_energy_of_a_particle_that_could_give_the_kick": {"about": "By the kinematics of one elastic head-on collision, from the r²SCAN threshold. They hold only for one direct hit from behind the atom, as by an electron that has crossed a thin foil, and aren't thresholds for a plasma's ions.", "an_ion_eV": {"He": 16.5, "Ne": 10.7, "Ar": 12.9, "Kr": 19.6, "Xe": 27.2}, "an_electron_keV": 71.8}, "tests_of_the_method": {"The frozen removal energy in r²SCAN on a shifted 2×2 mesh": {"eV": 9.74, "difference_eV": 0.04, "difference_%": 0.4}}, "structure": {"about": "In Å, with atoms counted from 0.", "cell": [[10.179, 0.0, 0.0], [0.0, 10.368, 0.0], [0.0, 0.0, 24.0]], "symbols": ["O", "O", "O", "O", "O", "O", "O", "O", "Hf", "Hf", "Hf", "Hf", "Hf", "Hf", "Hf", "Hf", "O", "O", "O", "O", "O", "O", "O", "O", "O", "O", "O", "O", "O", "O", "O", "O", "Hf", "Hf", "Hf", "Hf", "Hf", "Hf", "Hf", "Hf", "O", "O", "O", "O", "O", "O", "O", "O", "O", "O", "O", "O", "O", "O", "O", "O", "Hf", "Hf", "Hf", "Hf", "Hf", "Hf", "Hf", "Hf", "O", "O", "O", "O", "O", "O", "O", "O", "O", "O", "O", "O", "O", "O", "O", "O", "Hf", "Hf", "Hf", "Hf", "Hf", "Hf", "Hf", "Hf", "O", "O", "O", "O", "O", "O", "O", "O"], "positions": [[4.043, 3.686, 2.0], [4.043, 8.87, 2.0], [9.132, 3.686, 2.0], [9.132, 8.87, 2.0], [1.29, 1.035, 2.263], [1.29, 6.219, 2.263], [6.38, 1.035, 2.263], [6.38, 6.219, 2.263], [2.806, 4.949, 2.895], [2.806, 10.134, 2.895], [7.896, 4.949, 2.895], [7.896, 10.134, 2.895], [0.106, 2.399, 3.099], [0.106, 7.583, 3.099], [5.196, 2.399, 3.099], [5.196, 7.583, 3.099], [1.55, 3.67, 3.667], [1.55, 8.854, 3.667], [6.64, 3.67, 3.667], [6.64, 8.854, 3.667], [3.633, 1.3, 3.998], [3.633, 6.484, 3.998], [8.723, 1.3, 3.998], [8.723, 6.484, 3.998], [3.912, 3.978, 4.606], [3.924, 9.162, 4.564], [9.001, 3.978, 4.606], [9.013, 9.162, 4.564], [0.869, 1.602, 4.998], [0.864, 6.782, 4.985], [5.958, 1.602, 4.998], [5.954, 6.782, 4.985], [2.46, 2.815, 5.476], [2.488, 7.969, 5.442], [7.55, 2.815, 5.476], [7.578, 7.969, 5.442], [4.746, 0.224, 5.813], [4.756, 5.418, 5.831], [9.835, 0.224, 5.813], [9.846, 5.418, 5.831], [1.223, 4.16, 6.31], [1.236, 9.35, 6.271], [6.313, 4.16, 6.31], [6.325, 9.35, 6.271], [3.172, 1.286, 6.74], [3.181, 6.447, 6.682], [8.262, 1.286, 6.74], [8.27, 6.447, 6.682], [3.55, 3.797, 7.217], [3.622, 9.006, 7.095], [8.64, 3.797, 7.217], [8.712, 9.006, 7.095], [0.409, 0.97, 7.692], [0.482, 6.195, 7.665], [5.498, 0.97, 7.692], [5.572, 6.195, 7.665], [2.058, 4.954, 8.1], [2.088, 10.117, 8.031], [7.147, 4.954, 8.1], [7.177, 10.117, 8.031], [4.263, 2.328, 8.52], [4.441, 7.672, 8.468], [9.352, 2.328, 8.52], [9.53, 7.672, 8.468], [0.648, 3.675, 8.946], [0.976, 8.774, 8.95], [5.738, 3.675, 8.946], [6.066, 8.774, 8.951], [2.6, 1.273, 9.382], [2.944, 6.477, 9.28], [7.69, 1.273, 9.382], [8.033, 6.477, 9.28], [3.003, 3.954, 9.874], [3.402, 9.122, 9.684], [8.092, 3.953, 9.874], [8.492, 9.122, 9.684], [4.97, 1.571, 10.419], [5.27, 6.892, 10.379], [-0.12, 1.571, 10.419], [0.181, 6.892, 10.379], [1.342, 2.935, 10.816], [1.953, 7.867, 10.71], [6.431, 2.935, 10.816], [7.042, 7.867, 10.71], [3.332, 0.435, 11.088], [4.04, 5.427, 10.933], [8.422, 0.435, 11.088], [9.13, 5.427, 10.933], [0.298, 4.252, 11.767], [2.04, 9.466, 11.823], [5.388, 4.252, 11.767], [7.13, 9.466, 11.823], [2.504, 1.904, 12.008], [2.81, 6.518, 11.916], [7.593, 1.904, 12.008], [7.899, 6.518, 11.916]], "held_atoms": [0, 1, 2, 3, 4, 5, 6, 7, 8, 9, 10, 11, 12, 13, 14, 15, 16, 17, 18, 19, 20, 21, 22, 23], "kicked_atoms": [92], "direction_of_the_kick": [0.045, 0.42, 0.906], "moves_of_over_0.2_Å_by_the_end_of_the_trial_at_10.83_eV": {"O 92": [0.05, 2.23, 3.17]}}, "run_times": ["r²SCAN relaxation in VASP (96 atoms): 519 s on 16 vCPUs (AMD EPYC).", "single point in VASP (r²SCAN), 8 runs (95 to 96 atoms): 204 to 1,050 s each on 16 vCPUs (AMD EPYC, Intel Xeon).", "single points of a free atom or molecule in VASP, in several spin states (r²SCAN) (1 atoms): 37 s on 16 vCPUs (AMD EPYC).", "a leg of a r²SCAN trajectory in VASP, 10 runs (96 atoms): 1,728 to 4,912 s each on 16 vCPUs (AMD EPYC, Intel Xeon).", "single points in VASP (r²SCAN, r²SCAN+rVV10, PBEsol, RPBE), 2 runs (95 to 96 atoms): 193 to 274 s each on 16 vCPUs (AMD EPYC, Intel Xeon).", "single points of a free atom or molecule in VASP, in several spin states (r²SCAN, r²SCAN+rVV10, PBEsol, RPBE) (1 atoms): 45 s on 16 vCPUs (AMD EPYC).", "r²SCAN single point in VASP, with Bader's charges by critic2 (96 atoms): 201 s on 16 vCPUs (AMD EPYC).", "single points in VASP (r²SCAN, HSE06), 2 runs (95 to 96 atoms): 748 to 909 s each on 16 vCPUs (AMD EPYC).", "single points of a free atom or molecule in VASP, in several spin states (r²SCAN, HSE06) (1 atoms): 55 s on 16 vCPUs (AMD EPYC)."]}